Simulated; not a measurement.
{"formula": "NaZnHSe", "space_group": "R-3m", "property": "lattice thermal conductivity", "of": {"temperature_K": 600}, "method": {"name": "the phonons' Boltzmann equation with three-phonon, four-phonon and isotope scattering, and wave-like tunnelling between branches, on forces from r²SCAN", "program": "The DFT code, phono3py 4.13 and FourPhonon 1.3, with our own scripts for the force constants", "known_error": "In our tests near 300 K, some in PBEsol, crystals that were too anharmonic for this method or had imaginary modes came out at 0.3 to 4 times the measured value."}, "notes": ["The crystal is taken as perfectly ordered, and any mixing of its elements on one kind of site, as in a solid solution, would usually lower the conductivity, and greatly if their masses differ widely.", "Wavevectors q are in the reciprocal axes of the conventional cell.", "The remaining notes are on the crystal's structure and ground state.", "The gap in r²SCAN is typically 20 to 30% too narrow, by our tests."], "caution": "Some of these results are doubtful; see the notes after them.", "values": {"conductivity_W_per_m_K": null}, "structure": {"cell": {"a": 3.957, "c": 32.312}, "sites": [["Na", "3a", 0, 0, 0], ["Na", "3b", 0, 0, 0.5], ["Zn", "6c", 0, 0, 0.2425], ["H", "6c", 0, 0, 0.1928], ["Se", "6c", 0, 0, 0.3941]], "relaxed_in": "r²SCAN", "starting_structure": "a calculated one from the Alexandria database"}, "ground_state": {"method": "r²SCAN", "program": "dft", "energy_above_hull_meV_per_atom": 0, "magnetic_order": "none"}, "notes_on_the_results": {"notes": ["The conductivity isn't settled, since in displacements as large as thermal motion's at 600 K the cubic forces are 38.6% of the harmonic ones, and we trust force constants of the lattice at rest only up to 30%. The fitted force constants give no imaginary phonon.", "The calculation gives its phonons a mean width of 14.1% of their frequencies, which is too wide for the method, whose limit is 8%. That width may be the method's error, since the crystal has stiff bonds, with phonons up to 1677 cm⁻¹, and where such bonds swing, as in a molecular ion, this method can overstate four-phonon scattering. Without four-phonon scattering, whose calculated rates are unsure once they are so high, the mean width would be 5.9%. The solution itself came to 0.93 W/(m K), as a mean over directions. That and the figures below may be far off, and count as no values. In our tests, crystals that were too anharmonic mostly came out at 0.4 to 0.9 times their measured conductivities, but CuI at 4 times. The force constants were fitted to the forces in 108 randomly displaced supercells, with Born charges found by perturbation theory with r²SCAN.", "By direction, the solution came to 1.09 W/(m K) in the plane of a and b, and 0.63 along c.", "The heat capacity is 2.06 MJ/(m³ K). In displacements as large as classical thermal motion's, the cubic forces are 39% of the harmonic ones. The strongest bonds set that figure, which says little of a loosely held atom. Over all the modes, most of which carry little heat, the phonons' widths are on average 14.1% of their frequencies, and would be 5.9% without four-phonon scattering. Four-phonon collisions make 30% of the scattering of those that carry the heat.", "Half of the heat is carried by phonons below 55 cm⁻¹, and nine tenths below 91, in a spectrum that reaches 1677 and whose widest gap runs from 710 to 1583. Half is carried by free paths of over 5.0 nm, in modes that hold 1.8% of the heat capacity. Half is carried by phonons that are faster than 1.8 km/s, and half by those that live longer than 2.4 ps. These medians follow whichever modes still carry the heat, so more scattering can raise them.", "By frequency, in steps of 20 cm⁻¹ from zero, the shares of the heat are 13, 23, 20, 22, 15, 1 and 2%, with 4% above 140. By branch, counted from the lowest at each wavevector, the first 6 carry 13, 22, 28, 11, 9 and 10%, and the other 18 together 7%.", "These are the 8 modes with the largest shares of the heat on this mesh of 1,521 wavevectors, each with its number of equivalent wavevectors, its frequency, speed and lifetime, and their joint share: branch 3 at q = (0, 0, 1/3), ×2, 12 cm⁻¹, 3.3 km/s, 77 ps, 3.7%; branch 3 at q = (1/13, 0, 0), ×6, 33 cm⁻¹, 4.4 km/s, 4.6 ps, 3.1%; branch 3 at q = (1/13, 0, 1/3), ×6, 34 cm⁻¹, 4.1 km/s, 6.0 ps, 3.0%; branch 2 at q = (0, 1/13, 1/3), ×6, 19 cm⁻¹, 2.3 km/s, 18 ps, 2.8%; branch 2 at q = (1/13, 0, 0), ×6, 20 cm⁻¹, 2.6 km/s, 11 ps, 2.6%; branch 3 at q = (0, 1/13, 1/3), ×6, 37 cm⁻¹, 4.3 km/s, 2.9 ps, 1.6%; branch 3 at q = (1/13, 0, 2/3), ×6, 39 cm⁻¹, 3.7 km/s, 3.7 ps, 1.1%; branch 2 at q = (1/13, 0, 1/3), ×6, 23 cm⁻¹, 2.7 km/s, 5.4 ps, 1.1%. The modes nearest Γ also stand for the longer waves that the mesh misses, so their shares, and those of the lowest frequencies, depend on the mesh. The four-phonon rates are sampled at random, so the lifetime and share of a mode that is scattered mostly that way can be far off.", "It would be 41% higher without four-phonon scattering, 1% higher with one isotope of each element, and the same by relaxation times, which treat every collision as resisting the flow. Tunnelling between modes gives 25% of it, or 0.23 W/(m K), which is left out of the shares of the heat above. Our own correction for the longest sound waves, which phono3py's mesh samples poorly, gives 5% of the conductivity. In grains of 100 nm, whose walls scatter every phonon, it is 0.86 W/(m K), or 92% as much. That includes 0.23 W/(m K) of tunnelling, which was calculated again with the walls' scattering added to the modes' widths. Of the heat in those grains, tunnelling aside, half is carried below 59 cm⁻¹ and nine tenths below 93, and the lowest three branches carry 60%. With tunnelling, the conductivity within such a grain is 1.02 W/(m K) along a, 1.02 along b and 0.55 along c. Tunnelling isn't calculated again for the mean values without four-phonon scattering and with one isotope of each element, but is held at 0.23 W/(m K).", "By the fitted force constants, the lowest optical mode at Γ is 51 cm⁻¹, moving the atoms mostly perpendicular to c, with 51% of its kinetic energy on Se and 48% on Zn; and the lowest mode of the waves that double the cell, at q = (0, 0, 3/2), is 34 cm⁻¹, moving the atoms mostly perpendicular to c, with 50% of its kinetic energy on Se and 41% on Zn. Under 40 cm⁻¹ the fit can be off by tens of cm⁻¹, and can hide a weak instability. A mode can be low because its atoms are heavy, so these shares needn't show which atom is held most loosely.", "At 600 K its phonons are strongly damped. Heat then also shifts their frequencies, which is left out, and can change the value by a third or more. The widths and the four-phonon share may be too high, and the conductivity too low, since the crystal has stiff bonds, with phonons up to 1677 cm⁻¹, and where such bonds swing, as in a molecular ion, this method can overstate four-phonon scattering. Hydrogen's zero-point motion is large, and its effect on the force constants is left out. In our test, r²SCAN gave LiH 1.5 times its measured conductivity, and NaH 3 times a pressed pellet's.", "A separate calculation of its harmonic spectrum, by frozen waves, found no imaginary mode at its own wavevectors."]}, "run_times": {"this_property": ["Drawing of randomly displaced supercells: 1 s on 4 vCPUs (AMD EPYC).", "r²SCAN single point, 64 runs: from 5 s (40 atoms, 10 k-points) to 41 s (40 atoms, 12 k-points) on 16 vCPUs, summing to 15 min.", "r²SCAN single point, 48 runs: from 14 s (32 atoms, 2×2×2 k-mesh) to 45 s (24 atoms, 20 k-points) on 4 vCPUs (Intel Xeon), summing to 18 min.", "r²SCAN DFPT permittivity and Born charges with their ground state (8 atoms, 98 k-points, further k-points of its own for the field's response): 45 s on 4 vCPUs (Intel Xeon).", "phono3py and FourPhonon, phonon Boltzmann transport with three-phonon scattering and randomly sampled four-phonon processes, after a fit of force constants to given forces (8 atoms, 1,521 three-phonon q-points): 3.0 min on 16 vCPUs (AMD EPYC).", "Together these used 5.9 vCPU-hours."]}}